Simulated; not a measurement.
{"formula": "K2MgWO2(PO4)2", "space_group": "P4_12_12", "property": "Bader charges", "method": {"name": "r²SCAN, with Bader's analysis of the density", "program": "our DFT code", "known_error": "In our tests on over 100 crystals, our DFT code's and VASP's mean charges of an element differed by 0.01 e in the median, and by about 0.3 e at most, in perchlorates, where our DFT code's match a calculation with all the electrons."}, "notes": ["Sites are numbered by element in the order of the structure's list, and are given only where an element's atoms differ by 0.05 e or more.", "A Bader charge is not an oxidation state: in a salt it's usually smaller, and in an alloy it also counts how the atoms share the space.", "Our own script averages the atoms' charges, and gives any maximum of the density on a bond between two like atoms of a non-metal or metalloid to those atoms.", "The values leave out spin–orbit coupling.", "The remaining notes are on the crystal's structure and ground state.", "In a wide-gap oxide of Ti, V, Nb, Ta, Mo or W, the gap in r²SCAN is typically 0 to 15% below the measured edge of absorption, by our tests."], "values": {"mean_charges_e": {"K": 0.89, "Mg": 1.78, "W": 3.16, "P": 3.88, "O": -1.45}, "charges_of_unlike_sites_e": {"O1": -1.09, "O2": -1.6, "O3": -1.44, "O4": -1.5, "O5": -1.6}, "mean_basin_volumes_Å3": {"K": 20.0, "Mg": 4.6, "W": 8.9, "P": 2.8, "O": 15.9}}, "structure": {"cell": {"a": 9.192, "c": 10.761}, "sites": [["K", "8b", 0.0009, 0.2869, 0.0427], ["Mg", "4a", 0.3632, 0.3632, 0], ["W", "4a", 0.8879, 0.8879, 0], ["P", "8b", 0.1708, 0.3235, 0.747], ["O", "8b", 0.0023, 0.9549, 0.1183], ["O", "8b", 0.0085, 0.3142, 0.7674], ["O", "8b", 0.0132, 0.7166, 0.9728], ["O", "8b", 0.2206, 0.2421, 0.6281], ["O", "8b", 0.2356, 0.7565, 0.1071]], "relaxed_in": "r²SCAN", "starting_structure": "a calculated one from the Materials Cloud three-dimensional crystals database, as copied in the data set Massive Atomic Diversity"}, "ground_state": {"method": "r²SCAN", "program": "our DFT code", "energy_above_hull_meV_per_atom": 0, "magnetic_order": "none"}, "notes_on_the_results": {"notes": ["The basins leave out 4% of the cell, where the density is under 0.001 electrons per bohr³."]}, "run_times": {"this_property": ["Our DFT code, r²SCAN single point with Bader charges (64 atoms, 54 k-points): 73 s on 16 vCPUs (Intel Xeon)."]}}